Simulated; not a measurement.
{"stack_from_the_bottom_up": "Cu(111) | about 12 Si atoms per nm² | Cu(111)", "subject": "The electrical resistance and the adhesion of a join that holds foreign atoms, such as an etch, a precursor or the air leaves, as at the floor of a via in a chip's wiring.", "series": ["Conductors on both sides of about 12 Si atoms per nm² (what changes is the conductor)", "Si between two crystals of Cu(111) (what changes is its amount)", "About 12 foreign atoms per nm² between two crystals of Cu(111) (what changes is their element)"], "method": {"structure": "Plane-wave PAW r²SCAN in our DFT code, at 0 K, with a smooth cutoff centred on 450 eV and no spin–orbit coupling. The slab has 132 atoms and 66 Å², with vacuum beyond it and a dipole correction. Its crystals share one plane lattice, at which each bulk was relaxed along the normal. Each lead's outer planes keep that bulk's spacing, and the upper ones move as one block. The rest was relaxed with 12 k-points in the plane and 0.2 eV of Gaussian smearing, without spin.", "search": "The learned potentials PET-MAD-XS and PET-MAD proposed forms, in 4,050 relaxations and short anneals. Those varied each crystal's translation and twin, the foreign atoms' places, and the number of each lead's atoms at its face (by whole formula units), which come from or go to its bulk. The first, independent searches ended 0.34, 0.49, 0.67 and 0.67 J/m² over PET-MAD's lowest, and others went on from their forms, so a lower one may well exist. r²SCAN relaxed 13 forms, and the lowest that kept both leads' crystals whole is given, whose start PET-MAD had put 0.05 J/m² over its own. The faces, their orientation and the repeat were chosen, and the foreign atoms were kept at the join and from forming a gas's molecules, so their loss wasn't tried.", "resistance": "Landauer transmission at zero bias between two semi-infinite perfect crystals, from plane-wave PAW DFT in our DFT code, in r²SCAN, PBEsol and LAK (the meta-GGA of Lebeda, Aschebrock and Kümmel), all on one structure. The junction's potential comes from a slab of 252 atoms, with about 15 Å or more of each crystal, k-points that span 38 Å or more, a Gaussian smearing of 0.1 eV and no search for lower electronic states. Each crystal's potential comes from a bulk run of its own. The plane waves fade out smoothly around 450 eV in r²SCAN, 360 eV in PBEsol and 570 eV in LAK. The conductance per area, G, is averaged over the electrons' energies at 300 K, with the atoms at rest, and is summed over 74 inequivalent k-points in r²SCAN, on a fixed mesh of 12×12. With G₁ and G₂ the perfect crystals' ballistic conductances, the specific resistance is 1/G − (1/G₁ + 1/G₂)/2, a formula that takes the arriving electrons' directions to be randomised. 1 fΩ m² is 10⁻¹⁵ Ω m².", "adhesion": "The work of separation is the least that was found for a cut at the join, with the foreign atoms free to take any place on either face, so a fast crack may need more. The leads' atoms only relax after each such move, though that can rebuild a face. None comes from or goes to the bulk on parting, so the faces keep any vacancies of the join. The potentials relaxed 755 partings, and r²SCAN their best 6. Those came from two independent searches, whose works agreed within 0.01 J/m². They tried other places for the foreign atoms only in cuts that ran among them or within about a plane of the nearest, though then from any depth, and only relaxed the other cuts. Each half keeps the stack's plane lattice, and was shaken and relaxed by r²SCAN, with no other search for reconstructions. The energies are single points with 28 k-points and 0.15 eV of smearing, extrapolated to none, each with a search for lower electronic states, which tries other magnetic orders in r²SCAN only. PBEsol and RPBE use r²SCAN's structures, scaled evenly to their own mean volume of the two leads."}, "checks_and_errors": {"resistance": "This method missed its lab check. On sharp joins of 27 pairs of elemental metals, the main method differed from the resistances measured in cold, mostly sputtered multilayers by a factor of 1.8 on average, with 16 too high, and several off by over threefold. A magnet counted by a quarter of the sum of its two spins' resistances. Without the 4 pairs that mix most in those samples the mean factor was 1.6. Where two pairs' measurements differ by over 75%, it ordered them rightly 83% of the time. Through a layer of h-BN it was many orders of magnitude under the one measurement, whose transferred sheet may not have been in clean contact. We found no usable measurement for a conducting liner, a residue or a compound's join. As a second code, SIESTA with TBtrans repeated 88 of our smaller junctions in PBEsol, on the same structures and by the same formula. Of those, 53 had a liner or residue, and 81 were drawn at random. It gave no result on 2 more. It hadn't finished 2 more. Our DFT code's whole resistance differed from SIESTA's by a median 1.9%, and by at most 17%.", "adhesion": "Works of adhesion missed our lab check, on 12 similar pairs, nearly all with Cu. Clean cells at 0 K differed from the measurements, most of which were made hot, by 99% of their size on average (10 too high).", "our_tests_of_these_stacks": "In 12 stacks, longer leads with refined k-points moved the resistance by under 4%, but by 9% through graphene. In eight, denser k-points moved the work by under 1%. The structure is far less sure. Nearly tied forms have differed twofold in resistance. In ten such joins a repeat of 1.6 to 2 times the area, with nearly the same amount, changed the resistance by a median 11% and by up to 33%. It changed the work by a median 11% and by up to 43%, except that the weakest join's doubled. Those changes include any misses of the searches. In 12 drawn at random, a search of twice the effort from another seed ended over 0.01 J/m² lower twice and higher twice, by up to 0.09 J/m² (about 4% of a typical work). ", "limits": "A join with foreign atoms is in the lowest form that was found with the conductors' faces free to rearrange, and not as a process would leave it. Leads of one conductor are aligned or twinned, so their clean join has no ordinary grain boundary and little or no resistance, whereas two conductors' has its own. The repeat is too small for wide islands. Semilocal functionals can make an oxide or a halide conduct too well."}, "layers_in_r²SCAN": {"lower Cu": {"crystal": "fcc", "surface_cells": 12, "principal_strains_in_the_plane_percent": [0.0, 0.0], "strain_along_the_normal_percent": 0.0}, "Si": {"atoms": {"Si": 8}, "atoms_per_nm2": 12.0, "range_of_their_heights_A": 4.26}, "upper Cu": {"crystal": "fcc", "surface_cells": 12, "principal_strains_in_the_plane_percent": [0.0, 0.0], "strain_along_the_normal_percent": 0.0, "least_angle_between_its_closest_rows_and_those_of_the_crystal_below_deg": 0, "orientation": "the lower lead's, turned by 180° about the normal"}, "the_conductor's_atoms_at_the_join_beyond_two_perfect_faces": 4}, "resistance": {"by_method": {"r²SCAN": {"specific_resistance_fOhm_m2": 0.41, "conductance_per_fOhm_m2": 0.7653, "perfect_crystal's_ballistic_conductance_per_fOhm_m2": 1.12, "percent_of_channels_reflected": 31.4, "change_in_the_resistance_on_every_other_k_point_percent": 0.8}, "PBEsol": {"specific_resistance_fOhm_m2": 0.388, "conductance_per_fOhm_m2": 0.7781, "perfect_crystal's_ballistic_conductance_per_fOhm_m2": 1.11, "percent_of_channels_reflected": 30.2, "change_in_the_resistance_on_every_other_k_point_percent": 1.1}, "LAK": {"specific_resistance_fOhm_m2": 0.439, "conductance_per_fOhm_m2": 0.7499, "perfect_crystal's_ballistic_conductance_per_fOhm_m2": 1.12, "percent_of_channels_reflected": 32.9, "change_in_the_resistance_on_every_other_k_point_percent": 0.1}}, "range_across_methods_as_percent_of_their_mean": 12.2, "what_it_adds_to_a_via_of_10_by_10_nm_in_r²SCAN_ohm": 4.1}, "adhesion": {"the weakest cut": {"work_of_separation_J_m2": {"r²SCAN": 2.28, "PBEsol": 2.53, "RPBE": 1.69}, "Si_atoms_on_each_half": {"lower": 4, "upper": 4}, "outer_layers_of_each_relaxed_half_ending_at_its_face": {"lower": "12 Cu / 12 Cu / 8 Cu + 4 Si", "upper": "12 Cu / 8 Cu + 4 Si"}, "work_functions_of_the_parted_faces_in_r²SCAN_eV": {"lower half": 4.82, "upper half": 4.78}}}, "other_low_forms": [{"r²SCAN_energy_over_the_given_form_J_m2": 0.012, "r²SCAN_specific_resistance_fOhm_m2": 0.411}, {"r²SCAN_energy_over_the_given_form_J_m2": 0.036, "r²SCAN_specific_resistance_fOhm_m2": 0.411}], "bonds_and_charges_in_r²SCAN": {"Si": {"its_atoms": {"Si": {"atoms": 8, "mean_bader_charge_e": 0.08}}, "their_neighbours": {"Si-Si": {"shortest_A": 2.66}, "Si-Cu": {"shortest_A": 2.45, "within_2.92_A": {"for_each_atom": 11.2, "mean_A": 2.52}}}, "the_leads'_atoms_within_its_range_of_heights": {"Cu": {"atoms": 28, "mean_bader_charge_e": -0.02}}, "the_leads'_atoms_that_it_touches_beyond_that_range": {"Cu": {"atoms": 16, "mean_bader_charge_e": -0.01}}}, "the leads' deeper relaxed planes": {"lower Cu": {"Cu": {"atoms": 16, "mean_bader_charge_e": 0.0}}, "upper Cu": {"Cu": {"atoms": 16, "mean_bader_charge_e": 0.0}}}, "net_bader_charge_e_per_nm2": {"Si": 1.0}}, "notes": ["From the bottom up, the repeat's layers of atoms around the Si are 12 Cu / 12 Cu / 9 Cu + 3 Si / 10 Cu + 2 Si / 9 Cu + 3 Si / 12 Cu / 12 Cu, with 2.1, 2.1, 2.1, 2.1, 2.1 and 2.1 Å between their mean heights. The plane there that the fewest bonds between the leads' atoms cross has 58% as many as in the lower crystal, counting a bond as fading from 2.6 to 2.91 Å.", "On parting, 6 Cu of the leads moved by over 1 Å (up to 2.6), and the work includes whatever that rebuilding gains."], "structure": {"about": "The relaxed slab. Its first 24 atoms and its next 24 are perfect crystal, which the lower and the upper lead continue.", "cell_A": [[8.7585, 0.0, 0.0], [-4.3793, 7.5851, 0.0], [0.0, 0.0, 34.0]], "atoms_A": [["Cu", -2.92, 5.057, 8.564], ["Cu", 1.46, 0.0, 8.564], ["Cu", 1.46, 2.528, 8.564], ["Cu", 1.46, 5.057, 8.564], ["Cu", 5.839, 0.0, 8.564], ["Cu", 5.839, 2.528, 8.564], ["Cu", -0.73, 3.793, 8.564], ["Cu", -0.73, 6.321, 8.564], ["Cu", 3.649, 1.264, 8.564], ["Cu", 3.649, 3.793, 8.564], ["Cu", 3.649, 6.321, 8.564], ["Cu", -0.73, 1.264, 8.564], ["Cu", -3.649, 6.321, 6.5], ["Cu", 0.73, 1.264, 6.5], ["Cu", 0.73, 3.793, 6.5], ["Cu", 0.73, 6.321, 6.5], ["Cu", 5.109, 1.264, 6.5], ["Cu", 5.109, 3.793, 6.5], ["Cu", -1.46, 5.057, 6.5], ["Cu", 2.92, 0.0, 6.5], ["Cu", 2.92, 2.528, 6.5], ["Cu", 2.92, 5.057, 6.5], ["Cu", 7.299, 0.0, 6.5], ["Cu", -1.46, 2.528, 6.5], ["Cu", 4.358, 2.564, 25.102], ["Cu", 4.358, 0.035, 25.102], ["Cu", -0.021, 5.092, 25.102], ["Cu", -0.021, 2.564, 25.102], ["Cu", -0.021, 0.035, 25.102], ["Cu", 4.358, 5.092, 25.102], ["Cu", 2.168, 3.828, 25.102], ["Cu", 2.168, 1.3, 25.102], ["Cu", -2.211, 6.356, 25.102], ["Cu", -2.211, 3.828, 25.102], ["Cu", 6.548, 1.3, 25.102], ["Cu", 2.168, 6.356, 25.102], ["Cu", 3.628, 3.828, 27.166], ["Cu", 3.628, 1.3, 27.166], ["Cu", -0.751, 6.356, 27.166], ["Cu", -0.751, 3.828, 27.166], ["Cu", -0.751, 1.3, 27.166], ["Cu", 3.628, 6.356, 27.166], ["Cu", 1.439, 5.092, 27.166], ["Cu", 1.439, 2.564, 27.166], ["Cu", 1.439, 0.035, 27.166], ["Cu", -2.941, 5.092, 27.166], ["Cu", 5.818, 2.564, 27.166], ["Cu", 5.818, 0.035, 27.166], ["Cu", 5.788, 2.573, 16.838], ["Cu", 5.799, 0.048, 16.799], ["Cu", -0.029, 5.023, 14.751], ["Cu", 0.012, 0.017, 14.78], ["Cu", -0.734, 1.27, 16.852], ["Cu", -2.18, 6.309, 14.739], ["Cu", 6.596, 1.332, 14.756], ["Cu", 4.335, 5.084, 14.782], ["Cu", 2.17, 6.349, 14.764], ["Cu", 2.156, 3.787, 14.745], ["Cu", 1.478, -0.004, 16.881], ["Cu", -0.715, 6.363, 16.817], ["Cu", -1.446, 2.543, 12.718], ["Cu", -1.481, 5.048, 12.663], ["Cu", 2.923, 0.003, 12.688], ["Cu", 2.932, 2.539, 12.671], ["Cu", 2.921, 5.062, 12.688], ["Cu", 7.307, -0.005, 12.669], ["Cu", 0.74, 1.269, 12.71], ["Cu", 0.74, 3.788, 12.676], ["Cu", 0.731, 6.303, 12.677], ["Cu", 5.11, 1.248, 12.683], ["Cu", 5.106, 3.793, 12.707], ["Cu", -3.661, 6.335, 12.679], ["Cu", -2.191, 3.785, 10.621], ["Cu", -2.189, 6.323, 10.618], ["Cu", 2.19, 1.267, 10.624], ["Cu", 2.193, 3.794, 10.614], ["Cu", 2.192, 6.32, 10.614], ["Cu", 6.574, 1.266, 10.629], ["Cu", 0.0, 2.526, 10.625], ["Cu", -0.002, 5.051, 10.619], ["Cu", 4.38, -0.002, 10.615], ["Cu", 4.385, 2.526, 10.621], ["Cu", 4.384, 5.055, 10.623], ["Cu", 0.006, 0.003, 10.615], ["Cu", 0.002, 5.065, 18.889], ["Cu", 6.534, 1.308, 18.928], ["Cu", -0.75, 3.77, 16.775], ["Cu", 1.443, 2.555, 16.861], ["Cu", 4.383, 5.101, 18.895], ["Cu", 2.179, 6.369, 18.894], ["Cu", 4.344, 2.569, 18.924], ["Cu", 4.341, 0.039, 18.896], ["Cu", 1.478, 5.087, 16.853], ["Cu", 2.137, 1.321, 18.922], ["Cu", -0.015, 0.014, 18.911], ["Cu", 5.822, 0.043, 20.987], ["Cu", 1.454, 5.107, 20.977], ["Cu", 1.438, 2.577, 20.949], ["Cu", 1.462, 0.016, 20.978], ["Cu", -2.94, 5.09, 20.978], ["Cu", 5.805, 2.564, 21.003], ["Cu", 3.642, 1.293, 21.0], ["Cu", -0.74, 6.346, 20.968], ["Cu", -0.752, 3.807, 20.98], ["Cu", -0.738, 1.299, 20.975], ["Cu", 3.63, 6.371, 21.001], ["Cu", 3.622, 3.835, 20.979], ["Cu", 5.088, 1.3, 23.056], ["Cu", 0.711, 6.356, 23.039], ["Cu", 0.711, 3.83, 23.038], ["Cu", 0.718, 1.302, 23.033], ["Cu", -3.666, 6.359, 23.05], ["Cu", 5.086, 3.833, 23.043], ["Cu", 2.897, 2.565, 23.041], ["Cu", 2.902, 0.032, 23.048], ["Cu", -1.477, 5.091, 23.038], ["Cu", -1.478, 2.562, 23.047], ["Cu", 7.281, 0.042, 23.046], ["Cu", 2.901, 5.095, 23.051], ["Si", 3.63, 6.383, 16.807], ["Si", 0.032, 7.548, 14.687], ["Cu", 2.248, 1.232, 14.803], ["Si", 3.643, 1.324, 16.878], ["Cu", 3.618, 3.837, 16.855], ["Cu", -2.194, 3.836, 18.905], ["Cu", 4.366, 2.513, 14.778], ["Cu", -2.913, 5.095, 16.836], ["Si", 2.202, 3.872, 18.945], ["Si", 0.071, 2.488, 14.751], ["Si", -2.181, 6.331, 18.945], ["Si", 6.477, 3.84, 14.753], ["Si", -0.099, 2.535, 18.904]]}, "run_times": ["r²SCAN relaxation of a bulk crystal, in our DFT code (1 atoms): 5 s on 8 vCPUs (AMD EPYC).", "r²SCAN relaxation of the bulk crystals on their common plane lattice, in our DFT code (1 atoms): 6 s on 8 vCPUs (AMD EPYC).", "search for the stack's forms with the learned potentials PET-MAD-XS and PET-MAD, 13 runs (129 to 132 atoms): 1,160 to 4,845 s each on 16 vCPUs (AMD EPYC, Intel Xeon).", "r²SCAN relaxation of the stack, in our DFT code, 13 runs (131 to 132 atoms): 224 to 512 s each on 16 vCPUs (AMD EPYC, Intel Xeon).", "r²SCAN single point of a strained bulk crystal, in our DFT code (1 atoms): 15 s on 8 vCPUs (AMD EPYC).", "r²SCAN single point, in our DFT code, 3 runs (132 atoms): 54 to 67 s each on one H100.", "search for the weakest cut with the learned potentials PET-MAD-XS and PET-MAD, 2 runs (132 atoms): 228 to 484 s each on 16 vCPUs (AMD EPYC).", "r²SCAN relaxation of one of the parted halves, in our DFT code, 12 runs (60 to 72 atoms): 49 to 140 s each on 16 vCPUs (AMD EPYC, Intel Xeon).", "r²SCAN single point, in our DFT code, 2 runs (60 to 72 atoms): 694 to 1,118 s each on 16 vCPUs (Intel Xeon).", "PBEsol relaxation of a bulk crystal, in our DFT code (1 atoms): 5 s on 8 vCPUs (AMD EPYC).", "PBEsol single point, in our DFT code, 2 runs (60 to 72 atoms): 401 to 414 s each on 16 vCPUs (AMD EPYC, Intel Xeon).", "RPBE relaxation of a bulk crystal, in our DFT code (1 atoms): 5 s on 8 vCPUs (AMD EPYC).", "RPBE single point, in our DFT code, 2 runs (60 to 72 atoms): 275 to 314 s each on 16 vCPUs (AMD EPYC).", "PBEsol single point, in our DFT code (132 atoms): 31 s on one H100.", "RPBE single point, in our DFT code (132 atoms): 38 s on one H100.", "r²SCAN transmission in our DFT code, 3 runs (252 atoms): 97 to 105 s each on one H100.", "PBEsol transmission in our DFT code (252 atoms): 88 s on one H100.", "LAK transmission in our DFT code (252 atoms): 174 s on one H100."]}